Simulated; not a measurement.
{"formula": "Cu2ZnSiSe4", "space_group": "I-4", "property": "orbital make-up of the electronic states", "method": {"name": "r²SCAN, with Löwdin's projections of the states", "program": "our DFT code", "known_error": "In our tests on 61 crystals, our DFT code and VASP agreed within 0.05 eV on a centre and 1 point on a share nine times in ten, but another choice of orbitals often changes a share by 10 to 60% of itself, and typically moves a centre by 0.1 eV, or by 0.3 for an early metal's d and 0.7 for a metal's p."}, "notes": ["Our DFT code projects the states on free atoms' orbitals, made orthogonal by Löwdin's method, and our own script averages over energy, so counts and shares are approximate.", "A shell's centre is the mean energy of the middle 80% of its filled states, over all its element's atoms, and its marks are the means around their 10% and 90% points. Its count includes its share of the bonds, so a formally empty shell has one too.", "In our tests against measurement (in arXiv:1505.05245 and arXiv:2007.11150), r²SCAN put the d states of Zn and Cd 1.6 to 3.2 eV too high.", "Energies are from the valence-band top, and states are counted down to −12 eV, or −17 for Zn 3d, Si 3p and Se 4p. A shell may have gaps between its marks, so its centre is a mean and needn't be a level. Weight in a distant band can pull a mark far out, and the centre too.", "The shares of the highest filled and the lowest empty state are means over any states that are degenerate with them. Those within 0.3 eV can differ, since a flatter band nearby can outweigh that state.", "These states are calculated without spin–orbit coupling, which would split Se 4p.", "The remaining notes are on the crystal's structure and ground state.", "r²SCAN puts Cu's and Ag's filled d levels too high, so such a compound's gap is typically 0.6 to 1.1 eV too narrow, and can close."], "caution": "Some of these results are doubtful; see the notes after them.", "structure": {"cell": {"a": 5.56, "c": 10.938}, "sites": [["Cu", "2a", 0, 0, 0], ["Cu", "2c", 0, 0.5, 0.25], ["Zn", "2b", 0, 0, 0.5], ["Si", "2d", 0, 0.5, 0.75], ["Se", "8g", 0.2368, 0.2553, 0.8709]], "relaxed_in": "r²SCAN", "starting_structure": "a calculated one from the Materials Project"}, "values": {"filled_shells": {"Cu 3d": {"electrons_per_atom": 9.8, "centre_eV": -1.76, "lower_mark_eV": -3.5, "upper_mark_eV": -0.7}, "Zn 3d": {"electrons_per_atom": 10.0, "centre_eV": -7.38, "lower_mark_eV": -7.5, "upper_mark_eV": -6.9}, "Si 3p": {"electrons_per_atom": 2.2, "centre_eV": null, "lower_mark_eV": null, "upper_mark_eV": -2.5}, "Se 4p": {"electrons_per_atom": 4.8, "centre_eV": -3.85, "lower_mark_eV": -6.6, "upper_mark_eV": -0.9}}, "shares_within_0.3_eV_of_the_valence_band_top_percent": {"Se 4p": 47, "Cu 3d": 47, "Si 3p": 1, "Zn 3d": 1, "the rest": 4}, "shares_within_0.3_eV_of_the_conduction_band_bottom_percent": {"Se 4p": 20, "Cu 3d": 3, "the rest": 77}, "shares_of_the_highest_filled_state_percent": {"Se 4p": 50, "Cu 3d": 44, "Si 3p": 1, "Zn 3d": 1, "the rest": 4}, "shares_of_the_lowest_empty_state_percent": {"Se 4p": 12, "Cu 3d": 2, "the rest": 86}}, "ground_state": {"method": "r²SCAN", "program": "our DFT code", "energy_above_hull_meV_per_atom": 0, "magnetic_order": "none"}, "notes_on_the_results": {"notes": ["Part of Si 3p lies far down, among the s bands, which pull its lower mark down to −14.0 eV, and can pull its centre too, which comes out at −6.82 eV, so neither is given as a value.", "The rest of the states lies in shells that aren't named, such as most elements' outer s, or in no orbital, as between the atoms. At the conduction-band bottom it is so large that the named shells are a poor description. Most metals' empty p shells aren't projected on, so their neighbours' counts and shares take in part of that weight."]}, "run_times": {"this_property": ["Our DFT code, r²SCAN single point with density of states (8 atoms, 5×5×5 k-mesh, 11×11×11 k-mesh for the density of states): 22 s on 16 vCPUs (Intel Xeon)."]}}